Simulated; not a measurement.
{"formula": "AgAlSi2O6", "space_group": "C2/c", "property": "dielectric response", "method": {"name": "r²SCAN perturbation theory, at 0 K", "program": "dft", "known_error": "In our tests against measurements, in r²SCAN, electronic permittivities under 5, in transition metals' compounds, were typically 10% off (4 crystals), and static ones under 20 were 4% off (85, mostly measured at room temperature)."}, "notes": ["The indices and the reflectance, at normal incidence, hold well below the gap and above the vibrations, and the polarisability is by Clausius and Mossotti's relation. A single permittivity is a mean over directions, and the single index and the reflectance follow from the mean electronic permittivity. The principal indices are listed lowest first, and the birefringence is their spread.", "Tensors have x along a and y in the plane of a and b, and a Born tensor is that of the atom at its site's listed position, with a row for each direction of the field. An element's sites are numbered in the structure's order.", "The listed frequencies are harmonic, at Γ and transverse, with each degenerate set given once. Stability away from Γ wasn't calculated.", "The remaining notes are on the crystal's structure and ground state.", "r²SCAN puts Cu's and Ag's filled d levels too high, so such a compound's gap is typically 0.8 to 1.5 eV too narrow, and can close."], "values": {"static_permittivity": 6.27, "electronic_permittivity": 2.73, "ionic_permittivity": 3.53, "refractive_index": 1.65, "principal_refractive_indices": [1.63, 1.653, 1.676], "birefringence": 0.046, "reflectance_below_the_gap": 0.061, "electronic_polarisability_Å3_per_formula_unit": 11.4, "static_permittivity_tensor": [[6.2, 0, 0.08], [0, 7.65, 0], [0.08, 0, 4.95]], "electronic_permittivity_tensor": [[2.66, 0, 0.01], [0, 2.73, 0], [0.01, 0, 2.81]], "born_charges_e": [{"site": "Ag", "mean": 1.21, "tensor": [[0.94, 0, 0.12], [0, 1.32, 0], [0.12, 0, 1.38]]}, {"site": "Al", "mean": 2.75, "tensor": [[2.5, 0, 0.14], [0, 2.95, 0], [-0.09, 0, 2.8]]}, {"site": "Si", "mean": 3.38, "tensor": [[3.4, 0.29, 0.06], [0.21, 3.21, 0.36], [0.18, 0.07, 3.54]]}, {"site": "O1", "mean": -1.78, "tensor": [[-1.5, -0.63, -0.35], [-0.57, -2.1, -0.62], [-0.29, -0.52, -1.73]]}, {"site": "O2", "mean": -1.78, "tensor": [[-2.14, 0.3, -0.24], [0.32, -1.57, -0.11], [-0.3, -0.01, -1.64]]}, {"site": "O3", "mean": -1.8, "tensor": [[-1.48, 0.39, 0.4], [0.35, -1.68, -0.77], [0.4, -0.83, -2.25]]}], "infrared_active_frequencies_cm-1": [64, 66, 107, 179, 204, 210, 248, 280, 282, 369, 386, 389, 399, 415, 445, 510, 534, 597, 634, 731, 757, 955, 958, 1041, 1100, 1105, 1121], "permittivity_that_each_adds": [0.4, 0.92, 0.04, 0.02, 0.0, 0.08, 0.0, 0.04, 0.04, 0.01, 0.34, 0.34, 0.14, 0.0, 0.06, 0.32, 0.05, 0.0, 0.06, 0.04, 0.01, 0.2, 0.12, 0.15, 0.06, 0.0, 0.09], "other_optical_frequencies_cm-1": [49, 56, 58, 80, 91, 114, 141, 183, 223, 237, 275, 306, 328, 361, 384, 400, 407, 505, 506, 582, 632, 696, 708, 748, 927, 983, 1042, 1064, 1097, 1121], "highest_polar_longitudinal_frequency_cm-1": 1198}, "structure": {"cell": {"a": 9.943, "b": 10.891, "c": 5.254, "beta": 113.27}, "sites": [["Ag", "4e", 0, 0.093, 0.25], ["Al", "4e", 0, 0.7737, 0.25], ["Si", "8f", 0.2013, 0.4184, 0.1791], ["O", "8f", 0.0925, 0.3061, 0.0517], ["O", "8f", 0.1272, 0.125, 0.7018], ["O", "8f", 0.1775, 0.4773, 0.4426]], "relaxed_in": "r²SCAN", "starting_structure": "a calculated one from the Alexandria database"}, "ground_state": {"method": "r²SCAN", "program": "dft", "energy_above_hull_meV_per_atom": 45, "magnetic_order": "none"}, "notes_on_the_results": {"notes": ["Of the 3.53 that the ions add to the mean permittivity, 0.92 comes from the vibration at 66 cm⁻¹ (kinetic energy 62% Ag, 21% O and 13% Si), 0.40 from that at 64 cm⁻¹ (62% Ag, 21% O and 12% Si) and 0.34 from that at 389 cm⁻¹ (79% O and 12% Si). The polar vibrations' mean frequency, weighted by what each adds and taken over inverse squares, is 105 cm⁻¹.", "The lowest optical vibration's kinetic energy is 99% Ag, and the highest one's 75% O and 25% Si.", "The structure's symmetry forbids piezoelectricity."]}, "run_times": {"this_property": ["r²SCAN DFPT Γ-point phonons, permittivity and Born charges with their ground state (20 atoms, 36 k-points, further k-points of its own for the field's response): 57 s on 16 vCPUs (Intel Xeon)."]}}